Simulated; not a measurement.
{"formula": "BaSiTe3", "space_group": "P-1", "property": "Seebeck coefficient against doping and temperature", "of": {"carriers": "holes"}, "method": {"name": "Boltzmann equation at a constant relaxation time, on HSE06's bands with spin–orbit coupling, as our own script fitted them to its levels and r²SCAN's", "program": "The DFT code and BoltzTraP2 26.3.1", "known_error": "In our only tests with gaps over 1 eV in r²SCAN, on three oxides and TiCoSb, whose gaps reach 2.2 eV, it fell short of all 14 measured coefficients, typically by a third."}, "notes": ["BoltzTraP2 interpolated the bands from 581 k-points that symmetry leaves distinct, and misses further points near the edges by about 1 meV.", "Each mass is that of one parabolic band with as many holes and the same conductivity or Seebeck coefficient.", "The values without an axis are for grains of all orientations side by side. In so low a symmetry the axes are the conductivity's principal ones, which are found anew at each doping and temperature.", "While one sign of carrier conducts, the coefficient depends on how the relaxation time changes with energy, and not on its length. The second set of values has scattering in proportion to the density of states, which in doped crystals missed measurements by more, nearly always falling short, and sometimes had the wrong sign.", "Doping only moves the Fermi level in the static crystal's bands, which is crude at 10²¹ per cm³. Phonon drag and polarons are left out, and whether the crystal can be so doped or so heated isn't calculated.", "The remaining notes are on the crystal's structure and ground state.", "Without spin–orbit coupling, a narrow gap in r²SCAN+rVV10 of a compound of Sb, Te, Hg or Tl can be too wide as well as too narrow.", "With spin–orbit coupling a gap in r²SCAN+rVV10 is usually too narrow, so it needn't be nearer the real one than the gap without."], "values": {"net_doping_per_cm3": [1e+18, 1e+19, 1e+20, 1e+21], "seebeck_coefficient_microvolt_per_K": {"300 K": [474, 282, 132, 43], "600 K": [604, 408, 225, 76], "900 K": [666, 470, 277, 102]}, "seebeck_coefficient_with_scattering_by_density_of_states_microvolt_per_K": {"300 K": [390, 200, 51, 15], "600 K": [503, 307, 126, 23], "900 K": [574, 377, 187, 42]}, "seebeck_coefficient_by_axis_microvolt_per_K": {"best conducting": {"300 K": [471, 280, 129, 42], "600 K": [600, 403, 221, 70], "900 K": [660, 463, 270, 93]}, "second": {"300 K": [487, 295, 142, 39], "600 K": [614, 417, 232, 72], "900 K": [671, 474, 280, 101]}, "third": {"300 K": [458, 268, 137, 72], "600 K": [630, 434, 260, 132], "900 K": [720, 527, 337, 176]}}, "conductivity_over_relaxation_time_1e18_per_ohm_m_s": {"300 K": [0.051, 0.5, 4.2, 25], "600 K": [0.037, 0.36, 3.4, 22], "900 K": [0.028, 0.27, 2.6, 19]}, "conductivity_over_relaxation_time_by_axis_1e18_per_ohm_m_s": {"best conducting": {"300 K": [0.11, 1.1, 9.3, 53], "600 K": [0.08, 0.79, 7.2, 46], "900 K": [0.059, 0.58, 5.5, 38]}, "second": {"300 K": [0.031, 0.31, 2.8, 18], "600 K": [0.025, 0.24, 2.3, 16], "900 K": [0.019, 0.19, 1.8, 13]}, "third": {"300 K": [0.008, 0.076, 0.58, 4.6], "600 K": [0.0059, 0.058, 0.54, 4.9], "900 K": [0.0054, 0.053, 0.52, 5.0]}}, "undoped_seebeck_coefficient_microvolt_per_K": {"900 K": 1}, "undoped_seebeck_coefficient_with_scattering_by_density_of_states_microvolt_per_K": {"900 K": 265}, "undoped_seebeck_coefficient_by_axis_microvolt_per_K": {"best conducting": {"900 K": 83}, "second": {"900 K": 49}, "third": {"900 K": -477}}, "undoped_conductivity_over_relaxation_time_1e18_per_ohm_m_s": {"900 K": 0.0015}, "undoped_conductivity_over_relaxation_time_by_axis_1e18_per_ohm_m_s": {"best conducting": {"900 K": 0.0029}, "second": {"900 K": 0.00098}, "third": {"900 K": 0.00059}}, "undoped_carriers_of_each_sign_per_cm3": {"900 K": 2.7e+16}, "fermi_level_below_the_valence_band_top_eV": {"300 K": [-0.07, -0.01, 0.08, 0.23], "600 K": [-0.23, -0.1, 0.03, 0.21], "900 K": [-0.41, -0.23, -0.05, 0.19]}, "conductivity_mass_in_electron_masses": {"300 K": [0.55, 0.57, 0.67, 1.1], "600 K": [0.76, 0.77, 0.84, 1.3], "900 K": [1.0, 1.0, 1.1, 1.5]}, "seebeck_mass_in_electron_masses": {"300 K": [0.86, 0.88, 1.1, 1.5], "600 K": [1.2, 1.2, 1.3, 1.3], "900 K": [1.3, 1.3, 1.3, 1.2]}, "highest_power_factor_over_relaxation_time_1e10_W_per_m_K2_s": {"300 K": 9.1, "600 K": 20, "900 K": 26}, "doping_at_that_power_factor_per_cm3": {"300 K": 4e+20, "600 K": 3e+20, "900 K": 4e+20}, "seebeck_coefficient_at_that_power_factor_microvolt_per_K": {"300 K": 85, "600 K": 151, "900 K": 175}, "with_a_coefficient_of_at_least_100_microvolt_per_K": {"highest_power_factor_over_relaxation_time_1e10_W_per_m_K2_s": {"300 K": 8.7}, "doping_at_that_power_factor_per_cm3": {"300 K": 2e+20}, "seebeck_coefficient_at_that_power_factor_microvolt_per_K": {"300 K": 100}}, "gap_of_these_bands_eV": 1.43}, "structure": {"cell": {"a": 5.687, "b": 7.865, "c": 8.111, "alpha": 79.79, "beta": 86.97, "gamma": 88.45}, "sites": [["Ba", "2i", 0.2344, 0.1646, 0.182], ["Si", "2i", 0.0003, 0.3271, 0.6556], ["Te", "2i", 0.2243, 0.608, 0.615], ["Te", "2i", 0.2399, 0.7026, 0.0779], ["Te", "2i", 0.2644, 0.0784, 0.6337]], "relaxed_in": "r²SCAN+rVV10", "starting_structure": "a calculated one from the Alexandria database"}, "ground_state": {"method": "r²SCAN+rVV10", "program": "dft", "energy_above_hull_meV_per_atom": 65, "magnetic_order": "none"}, "notes_on_the_results": {"notes": ["The bands are r²SCAN's, corrected by a fit to HSE06's own levels at 37 k-points. Near the edges the fit misses a point that is left out of it by about 3 meV, on average.", "The bands have a gap of 1.43 eV, against a gap of 1.10 eV in r²SCAN with spin–orbit coupling.", "Within 0.3 eV of their top, the valence bands have maxima at Γ (one valley) and at the zone-boundary point k = (0.5, 0, 0) (one valley, 0.14 eV lower). Here k is in the reciprocal axes of the conventional cell. Valleys with a barrier of under 15 meV between them count as one.", "The undoped values hang on the gap, and the coefficient above all on the assumption that electrons and holes have the same relaxation time. At 900 K they hold only for a perfect crystal, since a real one's defects can outnumber so few carriers. At 300 and 600 K the gap is too wide for the sums to give them.", "The highest power factor is sought among the dopings of 10¹⁷ to 10²¹ per cm³ that give the coefficient the carriers' own sign, and leave the Fermi level within 0.5 eV of the gap. At 300 K its coefficient is under 100 μV/K in size, so the carriers' own conduction of heat would leave a poor thermoelectric."]}, "run_times": {"this_property": ["r²SCAN single point (10 atoms, 36 k-points): 12 s on 4 vCPUs (AMD EPYC).", "r²SCAN single point (10 atoms, 120 k-points): 10 s on 16 vCPUs (AMD EPYC).", "r²SCAN single point with band energies (10 atoms, 36 k-points, bands at 124 k-points): 10 s on 16 vCPUs (AMD EPYC).", "r²SCAN single point with band energies, 2 runs (10 atoms, 36 k-points): 14 s (bands at 15 k-points) and 23 s (bands at 30 k-points) on 4 vCPUs (AMD EPYC).", "r²SCAN+SOC single point with band energies, 10 runs (10 atoms, 36 k-points): from 14 s (bands at 7 k-points) to 65 s (bands at 97 k-points) on 16 vCPUs, summing to 6.5 min.", "Gaussian-process model of a hybrid's correction to the bands, 3 runs: 2 s each on 4 vCPUs, summing to 6 s.", "HSE06+SOC single point with band energies, 2 runs (10 atoms, 12 k-points, light settings): 1.8 min (bands at 12 k-points) and 2.1 min (bands at 18 k-points) on 16 vCPUs (AMD EPYC).", "BoltzTraP2, band interpolation and Boltzmann transport (10 atoms, 9 bands, 581 irreducible k-points): 7 s on 4 vCPUs (Intel Xeon).", "BoltzTraP2, band interpolation and search for valleys (10 atoms, 9 bands, 581 irreducible k-points): 4 s on 4 vCPUs (Intel Xeon).", "Together these used 2.9 vCPU-hours."]}}